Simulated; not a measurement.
{"formula": "Ca4SnSb", "space_group": "P4/mmm", "property": "plasma frequency and Fermi velocity", "method": {"name": "r²SCAN", "program": "The DFT code and BoltzTraP2 26.3.1", "known_error": "In our tests on 28 metals, its plasma frequencies missed the measured ones by 13% in the median and were mostly too high, most of all in the magnets Fe and FeSn, at 1.7 and 2.6 times the measured."}, "notes": ["BoltzTraP2 interpolated the bands from 105 irreducible k-points. The sums over the Fermi surface are at 300 K, without spin–orbit coupling. The plasma frequency is Drude's, unscreened. All electrons are taken to have one mean free path λ, which isn't calculated. Correlations that make electrons heavier are left out."], "structure": {"cell": {"a": 5.282, "c": 7.441}, "sites": [["Ca", "4i", 0, 0.5, 0.2454], ["Sn", "1a", 0, 0, 0], ["Sb", "1d", 0.5, 0.5, 0.5]], "relaxed_in": "r²SCAN", "starting_structure": "a calculated one from the Alexandria database"}, "values": {"plasma_frequency_eV": 2.41, "rms_fermi_velocity_1e5_m_per_s": 3.89, "resistivity_times_mean_free_path_1e-16_ohm_m2": 33.9, "lowest_plasma_frequency_eV": 2.33, "highest_plasma_frequency_eV": 2.55, "resistivity_times_mean_free_path_along_best_axis_1e-16_ohm_m2": 30.0, "resistivity_times_mean_free_path_along_worst_axis_1e-16_ohm_m2": 36.2}, "ground_state": {"method": "r²SCAN", "program": "dft", "energy_above_hull_meV_per_atom": 43, "magnetic_order": "none"}, "notes_on_the_results": {"notes": ["The plasma frequency is 2.33 eV in the ab plane and 2.55 along c, with a root mean square of 2.41. On their own k-mesh, these sums have 0.51 states per eV and atom at the Fermi level.", "The resistivity times λ is 36.2 × 10⁻¹⁶ Ω m² in the ab plane and 30.0 along c, with a harmonic mean of 33.9."]}, "run_times": {"this_property": ["r²SCAN single point with band energies, 2 runs (6 atoms, 216 k-points): 21 s (bands at 50 k-points) and 29 s (bands at 105 k-points) on 4 vCPUs (AMD EPYC).", "r²SCAN single point with band energies (6 atoms, 216 k-points, bands at 320 k-points): 10 s on 16 vCPUs (AMD EPYC).", "BoltzTraP2, band interpolation and Boltzmann transport, 2 runs (6 atoms, 2 bands): 2 s (50 irreducible k-points) and 2 s (105 irreducible k-points) on 4 vCPUs (AMD EPYC).", "Together these used 6.3 vCPU-minutes."]}}